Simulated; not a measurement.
{"formula": "Na4La3CeSe8", "space_group": "R-3m", "property": "electric field gradients and quadrupole couplings", "method": {"name": "r²SCAN+rVV10", "program": "dft", "known_error": "In our tests on 74 crystals, none a known magnet or with a U, 83 quadrupole couplings lay typically 10% from the measured ones, but small ones can be far off, and in four salts with nearly degenerate d orbitals Fe's Mössbauer splittings were mostly 1.6 to 3 times too large."}, "notes": ["The gradients are for atoms at rest. Vzz is the tensor's principal value of largest size. A coupling is the size of eQVzz/h, for the isotope's tabulated quadrupole moment Q (Stone, IAEA, INDC(NDS)-0833, 2021). A site's number counts its element's sites in the structure's order.", "Spin–orbit coupling is left out, which can move the gradients at and beside Ce. In our tests it moved some heavy elements' by next to nothing, and Bi's in Bi₂Se₃ by over half.", "The gradients are those of the magnetic state, whose order, uneven filling of the orbitals or slight distortion can give a site a gradient or an asymmetry that the structure's symmetry forbids. Where it makes a site's atoms differ, the largest is given. An NQR line leaves out the hyperfine field of that order, which would split it.", "The remaining notes are on the crystal's structure and ground state.", "r²SCAN leaves the 4f electron of trivalent Ce at the Fermi level, which can make an insulator a metal. A partly filled 4f shell has several states in r²SCAN, and a calculation can end in one that is up to 0.1 eV per atom above the lowest.", "r²SCAN+rVV10 can choose the wrong magnetic order, or give one to a crystal that really has none."], "caution": "The crystal's structure or ground state is in some doubt; see the notes after the results.", "values": {"sites": {"Na1": {"Vzz_1e21_V_per_m2": 0.041, "asymmetry": 0.0, "Vzz_axis": "along c", "isotope": "23Na", "quadrupole_coupling_size_MHz": 0.102, "highest_NQR_line_MHz": 0.051}, "Na2": {"Vzz_1e21_V_per_m2": 0.029, "asymmetry": 0.72, "Vzz_axis": "at 41° to its shortest bond (to Se)", "isotope": "23Na", "quadrupole_coupling_size_MHz": 0.072, "highest_NQR_line_MHz": 0.039}, "La": {"Vzz_1e21_V_per_m2": 3.4, "asymmetry": 0.08, "isotope": "139La", "quadrupole_coupling_size_MHz": 17.0, "highest_NQR_line_MHz": 3.63}, "Ce": {"Vzz_1e21_V_per_m2": null}, "Se1": {"Vzz_1e21_V_per_m2": 0.151, "asymmetry": 0.0}, "Se2": {"Vzz_1e21_V_per_m2": 0.62, "asymmetry": 0.03}}}, "structure": {"cell": {"a": 8.678, "c": 20.52}, "sites": [["Na", "3a", 0, 0, 0], ["Na", "9e", 0.5, 0, 0], ["La", "9d", 0.5, 0, 0.5], ["Ce", "3b", 0, 0, 0.5], ["Se", "6c", 0, 0, 0.2476], ["Se", "18h", 0.1655, 0.8345, 0.5805]], "relaxed_in": "r²SCAN+rVV10", "starting_structure": "a calculated one from the Alexandria database"}, "ground_state": {"method": "r²SCAN+rVV10", "program": "dft", "energy_above_hull_meV_per_atom": 0, "magnetic_order": "ferromagnetic", "kind_of_order_is_decided_in_this_method": false}, "notes_on_the_results": {"notes": ["In 10²¹ V/m², Vzz comes out as +2.67 (asymmetry 0.00) at Ce. That isn't given as a value, since the f shell may be partly filled, and this calculation can't be relied on for which of its orbitals are filled.", "The remaining notes are on the crystal's structure and ground state.", "The magnetic order is undecided, since the lowest states are too close to rank with confidence. The spins lie 8.5 Å or more apart and hardly couple, so they would be paramagnetic at all but the lowest temperatures.", "Beside the open 4f shell of trivalent Ce, the gap in r²SCAN+rVV10 usually opens at the 4f levels, and one of this size was typically a third of HSE06's in our tests."]}, "run_times": {"this_property": ["r²SCAN+rVV10 single point with electric field gradients (16 atoms, 108 k-points, spin-polarised): 59 s on 16 vCPUs (Intel Xeon)."]}}